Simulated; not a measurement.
{"material": "amorphous SiO₂/largely crystalline HfO₂ with an oxide layer of 50% Be and 50% Nb, at 10.9×10¹⁴ cations/cm²", "family": "thinner and thicker dipole layers between amorphous silica and largely crystalline hafnia", "design": {"dopant": "Nb", "codopant": "Be", "share": 50, "cations": 12}, "added_cations_1e14_per_cm2": {"Be": 5.44, "Nb": 5.44}, "method": "Learned potentials made this structure. NEP89 quenched the two films, and PET-MAD relaxed them, and then, with every mass set to 25 u, melted the middle of the stack at 5000 K, held it at 3200 K for 4.5 ps, cooled it to 1400 K in 9 ps and then to 100 K, and relaxed it. r²SCAN at 500 eV (PAW, Γ point, dipole correction) then relaxed it for up to 12 steps, towards 0.12 eV/Å. Atoms tagged 0 stayed where the potentials put them, and those tagged 2 moved as one body. The undoped stacks' and crystalline oxides' values were calculated beforehand in the DFT code, with the same PAW files. A threshold shift is the vacuum step of a blank, which is the same stack with a layer of HfO₂, less this stack's. The blank's layer has as many cations as this one. What HSE06 adds to the blank is taken from a blank with eight. No cell was tested for whether bonds still join the silica to the hafnia.", "check_against_measurements": "At this dose the method failed its check. With La, Al and Y, mean shifts from the blank were 0.37 V off, where predicting no shift gives 0.29, though the three came out in the measured order. From the stack with no layer, which wasn't the check's zero, they were 0.20 V off. The measured values were interpolated or scaled from other doses, and the other elements and quantities are unchecked at this one. No measured shift was compared for Be. No measured shift was compared for Nb.", "limits": "There is no silicon channel, gate metal or fixed charge, and the layer was put at the interface by hand. The potentials have no explicit long-range electrostatics. PET-MAD's energies favour large dipoles more than r²SCAN's do, so it probably exaggerates differences between layers. The slab's free faces can set its gap. The melt's height is fixed by an assumed volume for each oxide, which the added thickness mostly repeats.", "note": "This is one small glass. Its step scatters from glass to glass by 0.6 to 1.2 V, depending on the layer, so only the mean of many is a prediction. A state's shares are as the DFT code divides it among the atoms, and another division would give other shares.", "zero_of_the_shifts": "The blank only adds HfO₂ to HfO₂, which should shift nothing, yet its vacuum step lies 0.41 ± 0.05 V from that of the stack with no layer, for an unknown cause. So the zero of these shifts is unsure by about that much, and those from the blank were mostly more negative than the measured ones. This layer's mean shift is negative from the blank and positive from the stack with no layer, so the calculation doesn't show which way it moves a threshold.", "threshold_shift_of_all_cells_V": {"mean": -0.128, "standard_error": 0.07, "cells": 126, "mean_from_the_stack_with_no_layer": 0.292}, "r2SCAN": {"vacuum_step_hafnia_less_silica_eV": -2.02, "slab_gap_eV": 2.966, "highest_filled_state_shares": {"O": 0.94, "Si": 0.03, "Hf": 0.0, "Be": 0.02, "Nb": 0.01}, "lowest_empty_state_shares": {"O": 0.33, "Si": 0.0, "Hf": 0.04, "Be": 0.01, "Nb": 0.62}, "threshold_shift_V": 0.191, "largest_force_left_eV_per_angstrom": 0.064, "dopants": {"Be": {"effective_coordination_number": 3.41, "oxygen_bond_angstrom": 1.573, "share_of_its_oxygens_on_Si": 0.24, "share_of_its_oxygens_on_Hf": 0.47}, "Nb": {"effective_coordination_number": 4.74, "oxygen_bond_angstrom": 1.939, "share_of_its_oxygens_on_Si": 0.07, "share_of_its_oxygens_on_Hf": 0.59}}, "Si_O_Si_bridges": 44, "oxygens_on_one_Si": 8, "O_O_bonds": 0}, "structure_from_the_learned_potentials": {"cell_angstrom": [10.5, 10.5, 30.0], "elements": "O Si O O O O Si O O O Si O O O Si O O Si O Si O Si O O O Si O Si Si O Si Si O O O O Si O O O O O Si O O O O O Si Si Si Si O O O O O O O O Si O O Si Si Si O O Si O Si O O Hf O Hf Hf Hf Hf O Hf O Hf Hf O O Hf O Hf O Hf O Hf O O Hf O O O Hf O Hf O O O O O O O O O O Hf O O O O O O O O O O O Hf Hf Hf O Hf O O Hf O O O O Hf O Hf O Hf O O O Be Be Be Nb O O Be O O O O O Be Nb O O Be O O Nb O O Nb O O O O O Nb O Nb O O", "tags": "010100001001101001000101011101000010001111011110110101011011111010010011112211221221121212112222111112212221122121222111122212211112121112222121111111111111111111111111111111111", "positions_angstrom": [[2.121, 7.28, 5.3], [6.337, 8.471, 10.022], [10.264, 1.556, 8.035], [5.322, 1.06, 14.703], [2.691, 8.242, 7.79], [8.355, 8.876, 6.855], [4.831, 10.38, 6.184], [0.05, 10.174, 6.074], [5.883, 2.536, 12.6], [6.27, 8.581, 8.422], [0.687, 0.964, 6.811], [2.714, 8.987, 11.376], [1.296, 2.411, 10.094], [10.127, 7.461, 5.671], [2.328, 7.427, 11.144], [0.096, 8.623, 8.087], [5.405, 4.219, 6.45], [5.043, 5.87, 10.236], [1.073, 3.748, 7.64], [0.381, 2.865, 8.794], [3.674, 9.359, 5.605], [0.207, 3.099, 11.153], [3.021, 3.514, 5.777], [9.043, 8.773, 15.277], [0.8, 4.905, 5.316], [4.905, 3.798, 12.428], [5.716, 6.468, 15.397], [5.585, 1.025, 13.149], [0.868, 6.426, 5.884], [5.255, 4.491, 11.02], [1.425, 3.586, 6.065], [3.498, 0.993, 8.406], [4.831, 1.484, 5.71], [4.603, 10.494, 7.776], [7.662, 9.052, 10.742], [6.742, 6.724, 6.693], [9.913, 8.779, 6.625], [4.023, 2.496, 8.008], [3.359, 0.673, 9.962], [2.417, 4.548, 14.528], [9.334, 3.18, 14.583], [5.089, 4.914, 13.619], [6.857, 8.356, 6.937], [3.621, 6.51, 10.746], [1.31, 6.976, 12.314], [9.833, 3.646, 9.84], [6.195, 6.954, 10.559], [1.055, 6.288, 7.502], [1.401, 7.406, 13.865], [7.726, 9.355, 12.328], [1.317, 7.613, 8.392], [9.968, 9.589, 14.159], [0.813, 2.128, 5.662], [9.932, 0.653, 14.528], [2.126, 0.716, 7.554], [4.265, 0.403, 12.415], [0.961, 4.149, 12.15], [6.137, 9.443, 5.941], [9.884, 2.113, 12.168], [1.32, 7.274, 9.914], [3.838, 10.115, 11.089], [0.472, 6.519, 14.812], [3.382, 3.265, 12.468], [5.452, 5.758, 7.063], [10.193, 2.077, 13.791], [3.242, 7.932, 6.272], [4.287, 6.706, 6.456], [5.115, 9.339, 10.544], [4.372, 2.923, 6.465], [5.309, 5.519, 8.67], [2.035, 3.603, 13.282], [9.294, 9.43, 12.707], [4.215, 9.798, 21.002], [7.998, 5.852, 19.067], [2.599, 3.369, 22.679], [4.349, 4.784, 23.165], [4.308, 5.67, 19.356], [9.669, 3.041, 20.563], [4.349, 10.031, 23.178], [6.103, 5.896, 22.884], [6.137, 8.192, 20.615], [9.598, 3.366, 22.683], [0.849, 4.781, 23.165], [2.588, 8.467, 20.586], [5.221, 3.881, 18.683], [2.599, 0.644, 22.882], [9.743, 8.427, 20.653], [4.348, 8.657, 24.65], [3.817, 5.875, 15.066], [7.845, 3.408, 24.637], [4.524, 0.512, 19.302], [2.445, 4.328, 19.166], [9.6, 2.115, 24.267], [2.598, 8.617, 22.695], [4.346, 3.412, 24.636], [0.85, 10.029, 23.178], [7.56, 4.093, 17.956], [7.944, 7.241, 20.641], [0.816, 1.954, 20.67], [0.825, 5.773, 19.393], [3.116, 7.623, 16.522], [7.851, 4.781, 23.168], [0.849, 6.215, 24.696], [7.92, 1.968, 20.909], [4.35, 0.972, 24.695], [6.096, 3.371, 22.681], [6.097, 8.619, 22.695], [0.804, 4.493, 21.056], [7.704, 4.569, 20.761], [0.85, 0.971, 24.696], [0.852, 3.41, 24.635], [7.816, 5.623, 14.404], [2.599, 7.362, 24.274], [2.924, 1.912, 18.687], [7.855, 6.215, 24.698], [9.599, 0.638, 22.887], [6.101, 0.644, 22.884], [0.891, 7.18, 20.826], [6.127, 9.654, 19.259], [1.309, 2.296, 13.914], [9.501, 9.647, 19.058], [9.6, 5.894, 22.88], [9.597, 8.615, 22.693], [4.349, 6.216, 24.694], [6.127, 3.131, 20.568], [7.848, 10.029, 23.18], [6.1, 2.119, 24.265], [9.718, 7.131, 18.863], [2.506, 2.89, 20.648], [7.933, 9.747, 21.086], [6.26, 9.014, 15.735], [2.6, 2.12, 24.264], [6.08, 6.575, 19.049], [2.598, 5.896, 22.88], [2.989, 9.611, 18.731], [0.924, 9.648, 21.057], [7.903, 0.462, 19.451], [7.85, 0.97, 24.7], [9.601, 7.362, 24.274], [0.849, 8.657, 24.65], [6.101, 7.364, 24.276], [4.333, 7.237, 20.774], [7.844, 8.656, 24.651], [6.097, 3.972, 15.732], [2.525, 6.455, 17.422], [6.368, 5.084, 14.628], [0.236, 5.779, 16.096], [6.05, 2.894, 17.137], [2.628, 6.901, 18.991], [0.958, 8.971, 14.132], [4.32, 1.037, 15.849], [7.799, 2.124, 16.578], [2.982, 0.126, 15.932], [9.292, 1.958, 18.751], [3.538, 5.22, 17.085], [5.279, 0.708, 17.154], [6.412, 10.206, 16.684], [7.182, 7.598, 15.07], [6.289, 1.712, 19.07], [3.013, 7.31, 14.06], [8.894, 4.645, 14.834], [3.959, 2.623, 16.375], [4.368, 1.928, 20.784], [9.22, 3.171, 17.206], [9.754, 4.461, 18.987], [0.544, 9.063, 16.981], [9.152, 8.717, 17.355], [1.111, 5.846, 17.326], [0.812, 2.928, 16.979], [7.147, 8.129, 13.259], [9.482, 4.895, 16.287], [7.861, 10.124, 17.364], [2.393, 9.279, 16.935], [6.919, 0.183, 12.738], [2.568, 3.31, 17.407], [4.441, 4.531, 21.02], [7.999, 7.247, 17.062]]}, "structure_after_r2SCAN": {"cell_angstrom": [10.5, 10.5, 30.0], "elements": "O Si O O O O Si O O O Si O O O Si O O Si O Si O Si O O O Si O Si Si O Si Si O O O O Si O O O O O Si O O O O O Si Si Si Si O O O O O O O O Si O O Si Si Si O O Si O Si O O Hf O Hf Hf Hf Hf O Hf O Hf Hf O O Hf O Hf O Hf O Hf O O Hf O O O Hf O Hf O O O O O O O O O O Hf O O O O O O O O O O O Hf Hf Hf O Hf O O Hf O O O O Hf O Hf O Hf O O O Be Be Be Nb O O Be O O O O O Be Nb O O Be O O Nb O O Nb O O O O O Nb O Nb O O", "tags": "010100001001101001000101011101000010001111011110110101011011111010010011112211221221121212112222111112212221122121222111122212211112121112222121111111111111111111111111111111111", "positions_angstrom": [[2.121, 7.28, 5.3], [6.477, 8.506, 10.014], [10.264, 1.556, 8.035], [5.699, 1.06, 14.664], [2.691, 8.242, 7.79], [8.355, 8.876, 6.855], [4.831, 10.38, 6.184], [0.05, 10.174, 6.074], [6.182, 2.515, 12.532], [6.27, 8.581, 8.422], [0.687, 0.964, 6.811], [2.945, 8.965, 11.362], [1.386, 2.394, 10.032], [10.127, 7.461, 5.671], [2.477, 7.43, 11.116], [0.096, 8.623, 8.087], [5.405, 4.219, 6.45], [5.163, 5.884, 10.232], [1.073, 3.748, 7.64], [0.381, 2.865, 8.794], [3.674, 9.359, 5.605], [0.424, 3.138, 11.157], [3.021, 3.514, 5.777], [9.435, 8.797, 15.263], [0.8, 4.905, 5.316], [5.242, 3.809, 12.433], [6.103, 6.495, 15.383], [5.846, 1.015, 13.094], [0.868, 6.426, 5.884], [5.529, 4.553, 11.044], [1.425, 3.586, 6.065], [3.498, 0.993, 8.406], [4.831, 1.484, 5.71], [4.603, 10.494, 7.776], [7.875, 8.975, 10.706], [6.742, 6.724, 6.693], [9.913, 8.779, 6.625], [4.023, 2.496, 8.008], [3.432, 0.669, 9.975], [2.764, 4.611, 14.495], [9.752, 3.238, 14.686], [5.487, 4.87, 13.67], [6.857, 8.356, 6.937], [3.716, 6.45, 10.729], [1.555, 6.964, 12.355], [9.949, 3.682, 9.914], [6.272, 7.004, 10.555], [1.055, 6.288, 7.502], [1.752, 7.457, 13.877], [7.994, 9.336, 12.281], [1.317, 7.613, 8.392], [10.289, 9.629, 14.101], [0.813, 2.128, 5.662], [10.262, 0.683, 14.515], [2.126, 0.716, 7.554], [4.461, 0.451, 12.423], [1.281, 4.157, 12.109], [6.137, 9.443, 5.941], [10.141, 2.184, 12.23], [1.402, 7.326, 9.932], [4.013, 10.154, 11.095], [0.887, 6.607, 14.918], [3.71, 3.309, 12.469], [5.452, 5.758, 7.063], [10.533, 2.124, 13.824], [3.242, 7.932, 6.272], [4.287, 6.706, 6.456], [5.355, 9.476, 10.571], [4.372, 2.923, 6.465], [5.309, 5.519, 8.67], [2.356, 3.647, 13.258], [9.56, 9.482, 12.67], [4.794, 9.789, 21.038], [8.559, 5.866, 19.105], [3.176, 3.36, 22.718], [4.927, 4.774, 23.204], [4.864, 5.673, 19.399], [10.243, 3.032, 20.608], [4.926, 10.021, 23.217], [6.681, 5.886, 22.924], [6.686, 8.194, 20.646], [10.175, 3.356, 22.722], [1.426, 4.771, 23.204], [3.15, 8.466, 20.619], [5.754, 3.881, 18.735], [3.176, 0.634, 22.921], [10.303, 8.425, 20.678], [4.925, 8.647, 24.689], [4.192, 5.918, 15.034], [8.422, 3.399, 24.676], [5.069, 0.528, 19.34], [3.008, 4.337, 19.208], [10.177, 2.105, 24.306], [3.176, 8.608, 22.734], [4.923, 3.402, 24.675], [1.427, 10.02, 23.217], [8.093, 4.074, 18.045], [8.508, 7.245, 20.674], [1.394, 1.958, 20.72], [1.382, 5.766, 19.432], [3.576, 7.611, 16.522], [8.428, 4.772, 23.207], [1.426, 6.206, 24.735], [8.488, 1.967, 20.948], [4.927, 0.963, 24.734], [6.674, 3.362, 22.72], [6.674, 8.609, 22.734], [1.378, 4.492, 21.097], [8.271, 4.574, 20.82], [1.427, 0.962, 24.736], [1.429, 3.4, 24.674], [8.245, 5.665, 14.508], [3.177, 7.353, 24.313], [3.488, 1.935, 18.73], [8.432, 6.206, 24.737], [10.176, 0.629, 22.926], [6.678, 0.634, 22.923], [1.458, 7.18, 20.857], [6.678, 9.652, 19.284], [1.649, 2.336, 13.902], [10.026, 9.629, 19.076], [10.178, 5.884, 22.919], [10.175, 8.605, 22.732], [4.926, 6.207, 24.733], [6.699, 3.137, 20.606], [8.425, 10.019, 23.219], [6.677, 2.11, 24.304], [10.28, 7.118, 18.889], [3.085, 2.895, 20.68], [8.499, 9.746, 21.124], [6.708, 9.011, 15.85], [3.177, 2.11, 24.303], [6.637, 6.573, 19.104], [3.175, 5.886, 22.919], [3.532, 9.603, 18.772], [1.489, 9.644, 21.089], [8.46, 0.464, 19.484], [8.427, 0.96, 24.739], [10.178, 7.352, 24.313], [1.427, 8.647, 24.689], [6.678, 7.355, 24.315], [4.883, 7.231, 20.819], [8.422, 8.646, 24.69], [6.603, 3.99, 15.795], [3.068, 6.435, 17.455], [6.772, 5.116, 14.686], [0.735, 5.794, 16.164], [6.568, 2.902, 17.184], [3.184, 6.903, 19.01], [1.281, 9.024, 14.045], [4.806, 1.049, 15.875], [8.312, 2.127, 16.642], [3.499, 0.097, 15.98], [9.855, 1.952, 18.792], [4.067, 5.219, 17.08], [5.812, 0.759, 17.169], [6.924, 10.215, 16.754], [7.599, 7.613, 15.091], [6.841, 1.709, 19.119], [3.371, 7.356, 14.031], [9.328, 4.7, 14.954], [4.435, 2.63, 16.39], [4.945, 1.923, 20.835], [9.74, 3.177, 17.266], [10.311, 4.454, 19.044], [1.04, 9.077, 16.964], [9.657, 8.735, 17.354], [1.666, 5.79, 17.36], [1.33, 2.912, 17.02], [7.484, 8.131, 13.287], [9.968, 4.935, 16.391], [8.384, 10.156, 17.39], [2.898, 9.274, 16.988], [7.144, 0.142, 12.643], [3.083, 3.344, 17.432], [5.002, 4.534, 21.063], [8.503, 7.278, 17.1]]}, "run_times": ["melt and quench of 2 cells with the learned potential PET-MAD, 64 runs (177 atoms): 2,100 to 5,420 s each on 4 vCPUs (AMD EPYC, Intel Xeon).", "r²SCAN relaxation, 127 runs (177 atoms): 115 to 738 s each on 16 vCPUs (AMD EPYC, Intel Xeon).", "HSE06 single point, 4 runs (177 atoms): 435 to 541 s each on 16 vCPUs (AMD EPYC)."]}